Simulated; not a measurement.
{"formula": "NaY(BH4)4", "space_group": "Cmcm", "property": "band gap", "method": {"name": "HSE06, without phonons or spin–orbit coupling, but for the values that name the coupling", "program": "dft"}, "notes": ["Coordinates of k are in the reciprocal axes of the conventional cell."], "values": {"band_gap_eV": 7.05, "gap_type": "direct", "valence_top_at": "zone-boundary point k = (0, 1, 0)", "conduction_bottom_at": "zone-boundary point k = (0, 1, 0)", "least_direct_gap_eV": 7.05, "band_gap_with_spin_orbit_eV": 7.05}, "structure": {"cell": {"a": 8.393, "b": 12.166, "c": 9.037}, "sites": [["Na", "4a", 0, 0, 0], ["Y", "4c", 0, 0.3496, 0.25], ["B", "8f", 0, 0.2316, 0.0286], ["B", "8g", 0.2424, 0.466, 0.25], ["H", "8f", 0, 0.1766, 0.5813], ["H", "8f", 0, 0.3296, 0.5046], ["H", "8g", 0.1374, 0.0197, 0.25], ["H", "8g", 0.2284, 0.867, 0.25], ["H", "16h", 0.1184, 0.2151, 0.1066], ["H", "16h", 0.1601, 0.4858, 0.1405]], "relaxed_in": "r²SCAN", "starting_structure": "a calculated one from the Materials Project"}, "ground_state": {"method": "r²SCAN", "program": "dft", "energy_above_hull_meV_per_atom": 15, "band_gap_eV": 6.25, "magnetic_order": "none"}, "notes_on_the_results": {"notes": ["The valence bands are as high at a point near k = (0.46, 0.08, 0.46), to within 0.01 eV.", "Spin–orbit coupling doesn't change the gap in r²SCAN on this structure, and so is taken not to change HSE06's."], "on_the_method": {"known_error": "In our tests on 19 crystals other than halides to which it gave over 6 eV, HSE06 missed the measured gap, mostly an edge of absorption, by 0.65 eV on average, and was usually too narrow."}}, "run_times": {"this_property": ["HSE06 single point with band energies (44 atoms, 16 k-points, bands at 6 k-points): 26 s on 16 vCPUs (AMD EPYC).", "r²SCAN+SOC single point with band energies (44 atoms, 3×3×3 k-mesh, with a search for the band edges over many further k-points): 13 s on 16 vCPUs (AMD EPYC).", "Together these used 10 vCPU-minutes.", "Of these, the runs added for a study of the band edges with spin–orbit coupling (methods run: r²SCAN+SOC) used 3.5 vCPU-minutes.", "A calculation may also rest on runs that weren't added for it."]}}